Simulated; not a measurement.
{"material": "amorphous Si₀.₇Ti₀.₃O₂ on GaN", "family": "amorphous insulators on GaN and silicon carbide", "design": {"channel": "GaN", "host": "Si", "guest": "Ti", "share": 0.3, "nitrogen": 0}, "what": "band alignment of amorphous Si₀.₇Ti₀.₃O₂ on GaN(0001)", "method": "The line-up is the mean of 10 stacks in r²SCAN, and the insulator's edges are the median of 6 vibrating cells in dielectric-dependent PBE0. All were quenched with the learned potential PET-MAD. The channel's edges are HSE06's, with spin–orbit coupling. The code is our DFT code, but for the channel's lattice and spin–orbit shift and the permittivity, which are VASP's. The interfaces are abrupt, with no interlayer. A stack has a gap if r²SCAN gives it over 0.3 eV at its one k-point. The others are averaged in, and the barriers are unsound if they are the majority. The optical permittivity is from r²SCAN in VASP.", "check_against_measurements": {"summary": "Barriers for holes were compared with 18 photoemission values from three groups, mostly of simple oxides on GaN. A change of insulator within one group's values was 0.63 eV off, against 1.03 eV for predicting no change, but among the metal oxides alone it was hardly better than predicting no change. Barriers for electrons failed the same check (1.6 eV off, no better than no change), and oxynitrides, the interface's own dipole and the other properties are unchecked.", "properties": {"barrier for holes": {"bar": "missed, with an error in a change of 0.63 eV, where 0.5 was allowed and predicting no change gives 1.03", "least_change_taken_as_resolved": "0.65 eV"}}, "failed": {"barrier for electrons": "an error in a change of 1.63 eV, against a bar of 0.50 and 1.60 for predicting no change"}}, "known_limit": "Against 12 measured cases on GaN and SiC, ten of this method's conduction edges were within about 0.8 eV, as often high as low. MgO's was about 3 eV too low, and that of an oxide of Al and Ti 1.5 eV too high. So a change in the barrier for electrons between insulators was no better than predicting none.", "caveats": ["By our own rule, a cell is partly crystallised if its cations' strongest Bragg peak is over half a perfect crystal's. Glassy ones have 0.15 to 0.4 of it, and some lie between.", "The hybrid's gaps of these glasses can miss those of real films by about 2 eV either way. Silica's is 9.9 eV against a measured 8.9 (Afanas'ev and Stesmans, 2000), and MgO's barriers on GaN are 2.3 eV for holes and 0.1 for electrons, against a measured 1.2 and 2.8 (Supardan and colleagues, 2019)."], "against_photoemission": "This very pair wasn't compared. In the check's SiO₂ on GaN, the barrier for holes is within 0.1 eV of the median of 2 series of measurements (whose values span 1.2 eV). This design may miss by another amount.", "percent_of_stacks_with_a_gap": 100.0, "channel_gap_ev": 3.154, "values": {"electron_barrier_ev": 1.641, "hole_barrier_ev": 2.416, "insulator_gap_ev": 7.212, "density_g_cm3": 2.359, "optical_permittivity": 2.533}, "standard_errors_of_sampling": {"electron_barrier_ev": 0.167, "hole_barrier_ev": 0.115, "insulator_gap_ev": 0.155, "density_g_cm3": 0.018, "optical_permittivity": 0.032}, "partly_crystallised_but_counted_with_the_rest": {"stacks": "0 of 10", "cells_of_the_glass": "0 of 6"}, "definitions": "The barrier for holes is the channel's valence edge less the insulator's, and that for electrons is the insulator's conduction edge less the channel's. By our own rule, the glass's valence edge passes over one filled level for every 20 anions, which in oxides usually puts it 0.2 to 0.7 eV under the highest, and with nitrogen can put it further. Its conduction edge passes over up to as many empty levels that are spread over fewer than ten atoms.", "run_times": ["r²SCAN and HSE06 on the channel's crystal in our DFT code (4 atoms): 11 s on 16 vCPUs (Intel Xeon).", "melt, quench and vibrations of the glass with PET-MAD, 6 runs (111 atoms): 951 to 2,157 s each on 4 vCPUs (AMD EPYC, Intel Xeon).", "r²SCAN relaxation of the glass in our DFT code, 6 runs (111 atoms): 108 to 285 s each on 16 vCPUs (AMD EPYC).", "levels of the glass in our DFT code, once with HSE06 and twice with dielectric-dependent PBE0, 6 runs (111 atoms): 272 to 908 s each on 16 vCPUs (AMD EPYC, Intel Xeon).", "melt and quench of the insulator on the channel with PET-MAD, 10 runs (297 atoms): 1,196 to 1,668 s each on 16 vCPUs (AMD EPYC).", "r²SCAN relaxation of the stack in our DFT code, 10 runs (387 atoms): 305 to 554 s each on 16 vCPUs (AMD EPYC)."]}